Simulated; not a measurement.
{"formula": "TlCuNpBr6", "space_group": "P-31c", "property": "magnetic ground state among collinear orders", "method": {"name": "r²SCAN+U+rVV10 (U = 3 eV on Cu)", "program": "dft", "known_error": "It can choose the wrong order, or give one to a crystal that really has none, and on three antiferromagnets of divalent Cu in our tests, r²SCAN with a U made the strongest coupling 1.3 to 1.9 times the measured one."}, "notes": ["The moments are spins alone, and a site's is that within a sphere whose radius is about 0.4 of its atom's shortest bond.", "The values with spin–orbit coupling rest on a further run, with no atom moved and the spins started along c. All the others leave it out. A small change in an actinide's spin doesn't show that the coupling matters little.", "A partly filled 5f shell has several states in r²SCAN, and a calculation can end in one that is up to 0.1 eV per atom above the lowest, with another gap and another ranking of the magnetic orders.", "The moments on neptunium are the spins alone, without the orbital moment, which opposes the spin and is usually as large or larger. The real moments on neptunium, and their order, may be quite different, or they may vanish.", "r²SCAN puts the filled 5f levels of neptunium too high and the empty ones too low, so the real gap may be much wider than r²SCAN's, as it was by 1.5 to 2 eV in our tests of three dioxides."], "caution": "Some of these results are doubtful; see the notes after them.", "values": {"magnetic_order": "ferromagnetic", "kind_of_order_is_decided_in_this_method": false, "net_moment_μB_per_formula_unit": 3.0, "magnetisation_T": 0.12, "site_moments_μB": {"Np": 3.0}, "with_spin_orbit": {"sizes_of_spin_moments_μB": {"Np": 2.84}, "net_spin_moment_μB_per_formula_unit": 2.88}, "without_it_on_the_same_k_points": {"sizes_of_spin_moments_μB": {"Np": 3.0}, "net_spin_moment_μB_per_formula_unit": 3.0}, "list_of_orders": [{"order": "parallel spins", "energy_meV_per_magnetic_atom": 0}, {"order": "spins opposed in none of the Np–Np pairs at 6.93 Å and half at 8.23 Å", "energy_meV_per_magnetic_atom": 0.1}, {"order": "spins opposed in none of the Np–Np pairs at 6.93 Å and all at 8.23 Å", "energy_meV_per_magnetic_atom": 0.1}, {"order": "spins opposed in 2/3 of the Np–Np pairs at 6.93 Å and 2/3 at 8.23 Å", "energy_meV_per_magnetic_atom": 0.5}]}, "structure": {"cell": {"a": 6.934, "c": 14.385}, "sites": [["Tl", "2b", 0, 0, 0], ["Cu", "2c", "1/3", "2/3", 0.25], ["Np", "2d", "2/3", "1/3", 0.25], ["Br", "12i", 0.0101, 0.3685, 0.1395]], "relaxed_in": "r²SCAN+U+rVV10 (U = 3 eV on Cu)", "starting_structure": "a calculated one from the Alexandria database"}, "ground_state": {"method": "r²SCAN+U+rVV10", "program": "dft", "energy_above_hull_meV_per_atom": 56}, "notes_on_the_results": {"notes": ["By their coarse meshes of k-points, the list's energies can be several meV off.", "The lowest orders that were compared lie within 1 meV per magnetic atom of each other, so in this method the crystal would order only below about 10 K, if at all, unless other pairs of spins couple more strongly.", "The magnetic order is undecided, since the lowest states are too close to rank with confidence. One of them has opposed spins and no net moment, and the values are for another.", "This is the lowest state found from six collinear starts. The list's distances and energies, per Np, are from rougher runs with fewer k-points, on the structure relaxed from parallel spins. The list leaves out further states, from +0.5 up."]}}